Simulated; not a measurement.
{"material": "amorphous P₀.₈Mg₀.₂O₂.₂ on monolayer MoS₂", "family": "amorphous insulators on monolayer channels", "design": {"channel": "MoS2", "host": "P", "guest": "Mg", "share": 0.2, "nitrogen": 0}, "what": "one periodic stack of amorphous P₀.₈Mg₀.₂O₂.₂ and monolayer MoS₂, with two interfaces", "formula": "Mg8Mo12H8O92P32S24", "method": "A stack is periodic, with one perfect trigonal prismatic sheet of 12 formula units between the two faces of a film of the insulator. The film was melted and quenched alone by the learned potential PET-MAD, with every mass set to 25 u, and four hydrogens on each face, which extra anions balance (two H₂O in an oxide). Restraints kept it within 21 Å, the anions apart, and each hydrogen on an anion near its face. That potential, with D3's dispersion, laid the sheet on the film and set the stack's height. Then r²SCAN+rVV10 relaxed its atoms for up to about eight steps at Γ, and r²SCAN at one other k-point lined up the sheet and the film's middle by the potentials at their atoms. The insulator's edges are medians over 5 cells of the glass alone, which PET-MAD quenched and r²SCAN relaxed. They are from PBE0 with 1/ε∞ of exact exchange, in one snapshot of PET-MAD's zero-point and 300 K vibrations. The sheet is cut from the 2H crystal, as r²SCAN+rVV10 relaxes that. Its edges are the free sheet's in HSE06, each moved as spin–orbit coupling moves r²SCAN's. The code is our DFT code, but for the crystal, the spin–orbit shifts and the glass's ε∞, which are VASP's.", "check_against_measurements": {"summary": "This method failed its check, against 20 barriers for holes by photoemission on MoS₂ and WS₂ of one or more layers. A change of insulator was 1.31 eV off (root mean square), where 0.5 was allowed and predicting no change gives 1.28. The values were 1.0 eV off, and the worst, one each of TiO₂ and ZnO, 2.5 eV. Three changes of channel on silica were 0.95 eV off, against 0.57. Six conduction edges by internal photoemission were from 0.4 eV too low to 1.4 eV too high. These figures are from before hydrogen was tethered to the anions in the melt. The channel's gap, which the barrier for electrons subtracts, is unchecked, as are the density, the permittivity and the bonds.", "properties": {}}, "caveats": ["The barriers rest on the dipoles of the film's faces, which the potential and the assumed amount of hydrogen set, and the standard errors leave that out. The potential feels no long-range field, and nothing keeps a film unpolarised. So a stack's barriers are for the film's middle, between faces whose own can differ by 2 eV. An insulator that is grown on a sheet may meet it quite differently, and its screening of the sheet's gap isn't included.", "A stack has a gap if r²SCAN gives it over 0.3 eV at its one k-point. The others are averaged in, and the mean is unsound if they are the majority.", "By our own rule, a cell is partly crystallised if its cations' strongest Bragg peak is over half a perfect crystal's. Glassy ones have 0.15 to 0.4 of it, and some lie between.", "The hybrid's gaps of these glasses can miss those of real films by about 2 eV either way. Silica's is 9.9 eV against a measured 8.9 (Afanas'ev and Stesmans, 2000).", "The quick quench leaves defects in some films, such as molecules of water, or silicon with under four anions."], "this_stack": {"electron_barrier_ev": 2.143, "hole_barrier_ev": 4.941, "r2scan_gap_at_one_k_point_ev": 2.106}, "mean_of_all_stacks": {"electron_barrier_ev": 2.869, "hole_barrier_ev": 4.214, "percent_with_a_gap": 75.0}, "partly_crystallised": false, "strongest_bragg_peak_of_the_cations": 0.327, "closest_pair_across_without_hydrogen": {"atoms": "S–O", "angstrom": 2.86}, "hydrogens_on_no_anion": 0, "oxygens_with_two_or_more_hydrogens": 2, "quench_ps": 15.3, "structure_from_learned_potential": {"lattice_angstrom": [[11.0, 0.0, 0.0], [-5.5, 9.526, 0.0], [0.0, 0.0, 27.865]], "sites_fractional": [["Mo", 0.1658, 0.6673, 0.0516], ["S", 0.8329, 0.3354, 0.9955], ["S", 0.8323, 0.3338, 0.1072], ["Mo", 0.3322, 0.0, 0.0514], ["S", 0.9976, 0.6673, 0.9968], ["S", 0.999, 0.6672, 0.1079], ["Mo", 0.1644, 0.1669, 0.0513], ["S", 0.8334, 0.8349, 0.9957], ["S", 0.8309, 0.8343, 0.1075], ["Mo", 0.3317, 0.5, 0.0505], ["S", 0.9988, 0.167, 0.9955], ["S", 0.9986, 0.1677, 0.1072], ["Mo", 0.5001, 0.8345, 0.0509], ["S", 0.1643, 0.501, 0.9953], ["S", 0.166, 0.5, 0.1067], ["Mo", 0.4984, 0.3337, 0.0508], ["S", 0.1647, 0.0009, 0.9963], ["S", 0.1663, 0.0016, 0.1077], ["Mo", 0.6653, 0.6676, 0.051], ["S", 0.331, 0.3327, 0.9948], ["S", 0.3311, 0.333, 0.1062], ["Mo", 0.8324, 0.0013, 0.0514], ["S", 0.499, 0.6675, 0.9947], ["S", 0.4985, 0.6678, 0.1063], ["Mo", 0.6661, 0.1674, 0.0511], ["S", 0.3333, 0.834, 0.9959], ["S", 0.3347, 0.8342, 0.1068], ["Mo", 0.8321, 0.5004, 0.0519], ["S", 0.4985, 0.1664, 0.9951], ["S", 0.4991, 0.168, 0.1069], ["Mo", 0.9988, 0.8342, 0.0521], ["S", 0.6668, 0.5012, 0.9955], ["S", 0.6646, 0.5008, 0.107], ["Mo", 0.9986, 0.3335, 0.0512], ["S", 0.6669, 0.0014, 0.9952], ["S", 0.6655, 0.0011, 0.107], ["O", 0.2215, 0.4574, 0.4698], ["O", 0.106, 0.4633, 0.6805], ["O", 0.3409, 0.2753, 0.3114], ["O", 0.3839, 0.9496, 0.2812], ["P", 0.4603, 0.6447, 0.7795], ["O", 0.2393, 0.8694, 0.5452], ["O", 0.3428, 0.2718, 0.574], ["O", 0.5568, 0.418, 0.2626], ["P", 0.5171, 0.0956, 0.2688], ["O", 0.6306, 0.6728, 0.2519], ["O", 0.049, 0.031, 0.3962], ["Mg", 0.1854, 0.963, 0.8576], ["O", 0.6403, 0.6407, 0.8805], ["O", 0.0112, 0.5688, 0.7428], ["P", 0.0738, 0.3195, 0.6545], ["O", 0.5592, 0.3153, 0.7927], ["O", 0.1891, 0.9876, 0.2642], ["O", 0.247, 0.4472, 0.8899], ["O", 0.4298, 0.1437, 0.5], ["O", 0.1045, 0.2426, 0.551], ["O", 0.5366, 0.1461, 0.2201], ["O", 0.0322, 0.2223, 0.7875], ["O", 0.957, 0.2666, 0.6214], ["O", 0.3971, 0.5094, 0.2852], ["P", 0.9522, 0.1907, 0.7426], ["O", 0.1301, 0.767, 0.8318], ["P", 0.7064, 0.3621, 0.6551], ["P", 0.2596, 0.3582, 0.2958], ["O", 0.8385, 0.6501, 0.5195], ["O", 0.4417, 0.0354, 0.4208], ["O", 0.4652, 0.6493, 0.4987], ["O", 0.3949, 0.2371, 0.4177], ["O", 0.9138, 0.5879, 0.3305], ["O", 0.8361, 0.8146, 0.8259], ["O", 0.4879, 0.8504, 0.4517], ["O", 0.2612, 0.6663, 0.524], ["P", 0.7123, 0.6762, 0.83], ["O", 0.5918, 0.8346, 0.3013], ["O", 0.5137, 0.1997, 0.3084], ["O", 0.7635, 0.56, 0.8227], ["Mg", 0.1421, 0.2627, 0.8495], ["O", 0.8519, 0.3417, 0.4749], ["P", 0.9217, 0.6837, 0.4747], ["O", 0.9485, 0.236, 0.4141], ["P", 0.0754, 0.9895, 0.443], ["O", 0.9619, 0.2565, 0.8817], ["P", 0.6059, 0.8074, 0.2434], ["O", 0.846, 0.9677, 0.6196], ["O", 0.1104, 0.8117, 0.3733], ["P", 0.0292, 0.7366, 0.331], ["O", 0.4123, 0.6414, 0.8351], ["O", 0.6298, 0.8994, 0.5242], ["O", 0.8247, 0.0534, 0.7349], ["O", 0.8738, 0.0217, 0.5357], ["O", 0.7656, 0.2967, 0.3873], ["O", 0.6929, 0.0522, 0.588], ["Mg", 0.858, 0.5895, 0.5825], ["P", 0.4454, 0.2559, 0.8376], ["O", 0.8528, 0.7335, 0.6224], ["O", 0.6888, 0.7933, 0.4508], ["P", 0.3009, 0.5558, 0.5073], ["O", 0.8785, 0.4531, 0.6674], ["O", 0.6407, 0.08, 0.2911], ["O", 1.0, 0.5769, 0.8899], ["P", 0.0374, 0.0819, 0.5362], ["O", 0.6272, 0.3708, 0.6955], ["O", 0.469, 0.7611, 0.221], ["O", 0.3821, 0.1021, 0.844], ["P", 0.5836, 0.7984, 0.4806], ["O", 0.9613, 0.8208, 0.3033], ["P", 0.2514, 0.3325, 0.5772], ["O", 0.0473, 0.0831, 0.3021], ["P", 0.0353, 0.9635, 0.2749], ["P", 0.38, 0.1259, 0.4496], ["O", 0.4497, 0.4859, 0.1947], ["O", 0.8561, 0.6032, 0.4309], ["O", 0.0907, 0.0674, 0.8613], ["O", 0.9668, 0.8461, 0.4637], ["O", 0.263, 0.6873, 0.8888], ["O", 0.307, 0.484, 0.5575], ["O", 0.9686, 0.9366, 0.2251], ["P", 0.6905, 0.3957, 0.8274], ["P", 0.7708, 0.8033, 0.6332], ["O", 0.6639, 0.7822, 0.5871], ["P", 0.2592, 0.5624, 0.8582], ["O", 0.0498, 0.6241, 0.5727], ["O", 0.1706, 0.3549, 0.3355], ["O", 0.3553, 0.3198, 0.838], ["O", 0.8069, 0.366, 0.823], ["O", 0.1957, 0.3079, 0.2458], ["O", 0.1393, 0.7465, 0.2884], ["P", 0.5902, 0.0643, 0.628], ["O", 0.6934, 0.2095, 0.6518], ["O", 0.6942, 0.0891, 0.4425], ["O", 0.0702, 0.6931, 0.4848], ["O", 0.5236, 0.7946, 0.7644], ["O", 0.5517, 0.9463, 0.3689], ["O", 0.2, 0.533, 0.2224], ["P", 0.8383, 0.2697, 0.4293], ["O", 0.7057, 0.4143, 0.6056], ["O", 0.5883, 0.3418, 0.8729], ["P", 0.2324, 0.8714, 0.2546], ["O", 0.1493, 0.5138, 0.8199], ["P", 0.5041, 0.5217, 0.243], ["Mg", 0.0082, 0.1646, 0.3618], ["O", 0.0614, 0.2239, 0.6984], ["O", 0.8051, 0.0403, 0.3416], ["O", 0.9032, 0.3064, 0.7322], ["O", 0.5578, 0.9519, 0.6638], ["P", 0.5525, 0.9915, 0.4229], ["O", 0.2185, 0.3505, 0.6314], ["O", 0.6974, 0.7749, 0.6799], ["O", 0.1679, 0.8432, 0.9152], ["Mg", 0.7765, 0.4746, 0.3792], ["P", 0.1318, 0.7174, 0.8842], ["O", 0.0989, 0.0113, 0.5632], ["O", 0.3585, 0.5264, 0.7511], ["O", 0.4741, 0.0699, 0.6031], ["O", 0.7383, 0.9262, 0.2253], ["O", 0.2338, 0.833, 0.205], ["P", 0.1499, 0.7181, 0.5356], ["P", 0.9746, 0.4557, 0.708], ["O", 0.2181, 0.9968, 0.4514], ["P", 0.5047, 0.3364, 0.3122], ["P", 0.66, 0.9788, 0.3268], ["Mg", 0.3305, 0.0711, 0.5616], ["O", 0.5954, 0.6222, 0.7912], ["P", 0.7392, 0.9453, 0.5719], ["Mg", 0.9985, 0.5578, 0.8134], ["Mg", 0.6461, 0.8987, 0.7134], ["O", 0.0712, 0.0973, 0.4812], ["O", 0.5888, 0.4262, 0.3518], ["H", 0.8731, 0.9335, 0.2237], ["H", 0.2922, 0.6169, 0.2182], ["H", 0.1335, 0.5555, 0.2086], ["H", 0.1911, 0.3889, 0.2291], ["H", 0.9888, 0.3366, 0.9023], ["H", 0.9916, 0.006, 0.8558], ["H", 0.8983, 0.2609, 0.8588], ["H", 0.5383, 0.5923, 0.8796]]}, "structure_after_r2scan": {"lattice_angstrom": [[11.0, 0.0, 0.0], [-5.5, 9.526, 0.0], [0.0, 0.0, 27.865]], "sites_fractional": [["Mo", 0.1207, 0.6293, 0.0528], ["S", 0.788, 0.2956, 0.9972], ["S", 0.7866, 0.295, 0.1096], ["Mo", 0.2875, 0.9622, 0.0533], ["S", 0.953, 0.6295, 0.9979], ["S", 0.9548, 0.6291, 0.1095], ["Mo", 0.1213, 0.1298, 0.0545], ["S", 0.7881, 0.7963, 0.9976], ["S", 0.7864, 0.7948, 0.1098], ["Mo", 0.2878, 0.4622, 0.0532], ["S", 0.9552, 0.1289, 0.9982], ["S", 0.9535, 0.129, 0.1103], ["Mo", 0.4553, 0.7961, 0.0524], ["S", 0.1199, 0.4609, 0.9974], ["S", 0.1204, 0.4631, 0.1094], ["Mo", 0.4541, 0.2954, 0.0534], ["S", 0.1204, 0.9647, 0.9985], ["S", 0.1219, 0.9621, 0.1101], ["Mo", 0.6209, 0.6287, 0.0532], ["S", 0.2869, 0.2946, 0.9975], ["S", 0.2888, 0.2967, 0.1099], ["Mo", 0.7875, 0.9624, 0.0539], ["S", 0.4543, 0.6279, 0.9966], ["S", 0.4544, 0.6309, 0.1084], ["Mo", 0.6208, 0.1289, 0.0533], ["S", 0.2886, 0.7965, 0.9971], ["S", 0.2889, 0.7943, 0.108], ["Mo", 0.7878, 0.462, 0.0534], ["S", 0.4539, 0.1288, 0.9972], ["S", 0.4537, 0.1282, 0.1092], ["Mo", 0.9542, 0.7961, 0.0539], ["S", 0.6211, 0.4619, 0.9973], ["S", 0.6215, 0.4619, 0.1092], ["Mo", 0.9532, 0.2948, 0.0538], ["S", 0.6229, 0.9636, 0.9971], ["S", 0.6196, 0.9618, 0.1095], ["O", 0.2589, 0.4673, 0.4686], ["O", 0.1167, 0.4779, 0.6779], ["O", 0.3674, 0.2943, 0.3119], ["O", 0.4129, 0.9829, 0.2834], ["P", 0.4356, 0.643, 0.7768], ["O", 0.2553, 0.8754, 0.5441], ["O", 0.3716, 0.2928, 0.5782], ["O", 0.5851, 0.4434, 0.2648], ["P", 0.5481, 0.1267, 0.2698], ["O", 0.6554, 0.6952, 0.2541], ["O", 0.0606, 0.0498, 0.3994], ["Mg", 0.1604, 0.9433, 0.8585], ["O", 0.5952, 0.5968, 0.8832], ["O", 0.013, 0.578, 0.7394], ["P", 0.0927, 0.336, 0.6531], ["O", 0.5294, 0.2865, 0.7878], ["O", 0.2188, 0.0204, 0.2635], ["O", 0.2467, 0.4433, 0.8816], ["O", 0.4417, 0.1521, 0.5018], ["O", 0.1366, 0.2634, 0.5517], ["O", 0.5665, 0.179, 0.2214], ["O", 0.0357, 0.2159, 0.7853], ["O", 0.9787, 0.2776, 0.6187], ["O", 0.4223, 0.5297, 0.2875], ["P", 0.9649, 0.1978, 0.7393], ["O", 0.1067, 0.7516, 0.8308], ["P", 0.7159, 0.3627, 0.6518], ["P", 0.2815, 0.3763, 0.2963], ["O", 0.8545, 0.6593, 0.518], ["O", 0.4732, 0.0702, 0.4203], ["O", 0.4913, 0.6768, 0.4981], ["O", 0.4122, 0.2634, 0.4229], ["O", 0.9365, 0.6161, 0.3272], ["O", 0.7813, 0.7854, 0.8305], ["O", 0.5148, 0.8816, 0.4524], ["O", 0.2735, 0.6704, 0.5203], ["P", 0.664, 0.6426, 0.8327], ["O", 0.6262, 0.8622, 0.3048], ["O", 0.5505, 0.2302, 0.3107], ["O", 0.7221, 0.5353, 0.8189], ["Mg", 0.1326, 0.2498, 0.8495], ["O", 0.8803, 0.3751, 0.4761], ["P", 0.9407, 0.6998, 0.4737], ["O", 0.9769, 0.2641, 0.4175], ["P", 0.0978, 0.0065, 0.4438], ["O", 0.956, 0.2416, 0.8825], ["P", 0.6296, 0.8279, 0.246], ["O", 0.8696, 0.9734, 0.619], ["O", 0.1219, 0.8394, 0.3722], ["P", 0.05, 0.7657, 0.3283], ["O", 0.3757, 0.6568, 0.8282], ["O", 0.6665, 0.9214, 0.5215], ["O", 0.8399, 0.0627, 0.7265], ["O", 0.9074, 0.0411, 0.5368], ["O", 0.7969, 0.3263, 0.3885], ["O", 0.7183, 0.0621, 0.5877], ["Mg", 0.8701, 0.5887, 0.5798], ["P", 0.4224, 0.2257, 0.8346], ["O", 0.869, 0.7352, 0.6199], ["O", 0.7069, 0.8139, 0.4449], ["P", 0.3289, 0.5707, 0.5057], ["O", 0.8866, 0.4562, 0.6644], ["O", 0.6703, 0.1057, 0.2907], ["O", 0.9565, 0.5573, 0.8845], ["P", 0.0707, 0.1025, 0.538], ["O", 0.6329, 0.3717, 0.6908], ["O", 0.4874, 0.7793, 0.2278], ["O", 0.3567, 0.0719, 0.8402], ["P", 0.6095, 0.8224, 0.4778], ["O", 0.9862, 0.8481, 0.2979], ["P", 0.2819, 0.3555, 0.5787], ["O", 0.0777, 0.1083, 0.3062], ["P", 0.0659, 0.9984, 0.2736], ["P", 0.3992, 0.1461, 0.451], ["O", 0.4732, 0.508, 0.1967], ["O", 0.8775, 0.6288, 0.4284], ["O", 0.0724, 0.0531, 0.8637], ["O", 0.991, 0.8657, 0.467], ["O", 0.2183, 0.6567, 0.8901], ["O", 0.3403, 0.5056, 0.5569], ["O", 0.0031, 0.9871, 0.2241], ["P", 0.6639, 0.373, 0.8208], ["P", 0.7894, 0.8076, 0.6309], ["O", 0.6891, 0.7942, 0.5837], ["P", 0.2313, 0.5516, 0.8542], ["O", 0.0647, 0.6291, 0.5705], ["O", 0.2018, 0.3779, 0.3386], ["O", 0.3372, 0.2946, 0.8379], ["O", 0.7864, 0.3555, 0.8121], ["O", 0.2169, 0.3324, 0.2478], ["O", 0.1697, 0.7808, 0.2896], ["P", 0.6101, 0.0664, 0.627], ["O", 0.7081, 0.212, 0.6513], ["O", 0.7214, 0.1208, 0.4451], ["O", 0.0869, 0.7044, 0.4831], ["O", 0.5271, 0.7914, 0.7606], ["O", 0.585, 0.9812, 0.3699], ["O", 0.2142, 0.5415, 0.2188], ["P", 0.8671, 0.2996, 0.4312], ["O", 0.7167, 0.4106, 0.6015], ["O", 0.5692, 0.3089, 0.8676], ["P", 0.2637, 0.9049, 0.2552], ["O", 0.1131, 0.4914, 0.8188], ["P", 0.5279, 0.5434, 0.2449], ["Mg", 0.0383, 0.1948, 0.3643], ["O", 0.0825, 0.2418, 0.6969], ["O", 0.8376, 0.0762, 0.3427], ["O", 0.9188, 0.3163, 0.7306], ["O", 0.5776, 0.9521, 0.6618], ["P", 0.5821, 0.0238, 0.4236], ["O", 0.2427, 0.3781, 0.6315], ["O", 0.7121, 0.7761, 0.6769], ["O", 0.1273, 0.8169, 0.9152], ["Mg", 0.803, 0.5008, 0.3766], ["P", 0.0928, 0.6942, 0.8832], ["O", 0.1301, 0.0313, 0.566], ["O", 0.3306, 0.5335, 0.7461], ["O", 0.4938, 0.0697, 0.6014], ["O", 0.7589, 0.9463, 0.2262], ["O", 0.2697, 0.8667, 0.2062], ["P", 0.1654, 0.7244, 0.5337], ["P", 0.9835, 0.4641, 0.7059], ["O", 0.2405, 0.0109, 0.4479], ["P", 0.5302, 0.3608, 0.3139], ["P", 0.6923, 0.0094, 0.3275], ["Mg", 0.348, 0.0767, 0.5635], ["O", 0.5435, 0.5892, 0.7947], ["P", 0.7684, 0.9592, 0.5708], ["Mg", 0.9724, 0.5479, 0.8094], ["Mg", 0.6612, 0.897, 0.713], ["O", 0.1084, 0.1178, 0.4837], ["O", 0.6114, 0.4498, 0.3543], ["H", 0.9041, 0.9759, 0.2226], ["H", 0.303, 0.6294, 0.2254], ["H", 0.1854, 0.5488, 0.1861], ["H", 0.2176, 0.4452, 0.2251], ["H", 0.9813, 0.2989, 0.9112], ["H", 0.9721, 0.9961, 0.868], ["H", 0.8986, 0.2681, 0.8641], ["H", 0.4957, 0.5272, 0.8847]]}, "definitions": "The barrier for holes is the channel's valence edge less the insulator's, and that for electrons is the insulator's conduction edge less the channel's. By our own rule, the glass's valence edge passes over one filled level for every 20 anions, which in oxides usually puts it 0.2 to 0.7 eV under the highest, and with nitrogen can put it further. Its conduction edge passes over up to as many empty levels that are spread over fewer than ten atoms.", "run_times": ["r²SCAN and HSE06 on the channel in our DFT code, 2 runs (3 to 12 atoms): 8 to 30 s each on 16 vCPUs (AMD EPYC, Intel Xeon).", "melt, quench and vibrations of the glass with PET-MAD, 6 runs (112 atoms): 2,535 to 2,893 s each on 4 vCPUs (AMD EPYC).", "r²SCAN relaxation of the glass in our DFT code, with no result: 626 s on 16 vCPUs (AMD EPYC).", "r²SCAN relaxation of the glass in our DFT code, 5 runs (112 atoms): 201 to 725 s each on 16 vCPUs (AMD EPYC).", "levels of the glass in our DFT code, once with HSE06 and twice with dielectric-dependent PBE0, 5 runs (112 atoms): 288 to 422 s each on 16 vCPUs (AMD EPYC).", "melt and quench of the film with PET-MAD, 16 runs (140 atoms): 1,125 to 2,765 s each on 4 vCPUs (AMD EPYC, Intel Xeon).", "relaxation of the sheet on the film with PET-MAD and D3, 16 runs (176 atoms): 482 to 892 s each on 4 vCPUs (AMD EPYC).", "r²SCAN+rVV10 relaxation of the stack in our DFT code, 16 runs (176 atoms): 70 to 193 s each on 16 vCPUs (AMD EPYC, Intel Xeon)."]}